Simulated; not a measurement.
{"formula": "Cs3As", "space_group": "P6_3cm", "property": "effective masses", "method": {"name": "r²SCAN+rVV10 without spin–orbit coupling or phonons, as the bare bands' conductivity masses, averaged over each edge's carriers at 300 K", "program": "The DFT code and BoltzTraP2 26.3.1"}, "notes": ["A carrier's mass is the harmonic mean over directions.", "The distance to the next band is the least at one k-point, among the states within 0.1 eV of the edge.", "Coordinates of k are in the reciprocal axes of the conventional cell."], "caution": "Some of these results are doubtful; see the notes after them.", "structure": {"cell": {"a": 10.652, "c": 11.097}, "sites": [["Cs", "2a", 0, 0, 0], ["Cs", "4b", "1/3", "2/3", 0.1554], ["Cs", "6c", 0.29, 0, 0.2556], ["Cs", "6c", 0.3705, 0, 0.926], ["As", "6c", 0.3271, 0, 0.5894]], "relaxed_in": "r²SCAN+rVV10", "starting_structure": "a measured one from the Crystallography Open Database"}, "values": {"electron_mass_mₑ": 0.26, "electron_masses_by_direction_mₑ": {"in the ab plane": 0.25, "along c": 0.3}, "electron_density_of_states_mass_mₑ": 0.25, "effective_density_of_conduction_states_at_300_K_per_cm3": 3.2e+18, "conduction_bottom_at": "Γ", "distance_to_the_next_conduction_band_eV": 0.64, "hole_mass_mₑ": 3.5, "hole_masses_by_direction_mₑ": {"in the ab plane": 3.7, "along c": 3.2}, "hole_density_of_states_mass_mₑ": 9.3, "effective_density_of_valence_states_at_300_K_per_cm3": 7.2e+20, "valence_top_at": "near k = (0.25, 0, 0)", "distance_to_the_next_valence_band_eV": 0.0}, "ground_state": {"method": "r²SCAN+rVV10", "program": "dft", "energy_above_hull_meV_per_atom": 0, "magnetic_order": "none"}, "notes_on_the_results": {"notes": ["HSE06 puts the valence top at M, so the holes' masses may differ from these.", "The gap of these bands, 0.39 eV, is well under HSE06's with spin–orbit coupling, 0.65, so a light band's mass is probably too light.", "The remaining notes are on the crystal's structure and ground state.", "In r²SCAN+rVV10, a gap as narrow as this crystal's is often half the real one, or less."], "on_the_method": {"known_error": "We have no test on bands as narrow as its holes', whose masses depend strongly on the functional, and whose real carriers often hop as small polarons."}}, "run_times": {"this_property": ["r²SCAN+rVV10 single point with band energies, 7 runs (24 atoms, 3×3×3 k-mesh): from 17 s (bands at 1 k-point) to 4.9 min (bands at 320 k-points) on 16 vCPUs (AMD EPYC), summing to 12 min.", "BoltzTraP2, band interpolation and Boltzmann transport (24 atoms, 14 bands, 120 irreducible k-points): 6 s on 4 vCPUs (Intel Xeon).", "Together these used 3.3 vCPU-hours."]}}